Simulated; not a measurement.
{"formula": "BaSrAu4", "space_group": "Immm", "property": "plasma frequency and Fermi velocity", "method": {"name": "r²SCAN", "program": "The DFT code and BoltzTraP2 26.3.1", "known_error": "In our tests on 28 metals, its plasma frequencies missed the measured ones by 13% in the median and were mostly too high, most of all in the magnets Fe and FeSn, at 1.7 and 2.6 times the measured."}, "notes": ["BoltzTraP2 interpolated the bands from 591 irreducible k-points. The sums over the Fermi surface are at 300 K, without spin–orbit coupling. The plasma frequency is Drude's, unscreened. All electrons are taken to have one mean free path λ, which isn't calculated. Correlations that make electrons heavier are left out."], "values": {"plasma_frequency_eV": 4.28, "rms_fermi_velocity_1e5_m_per_s": 8.23, "resistivity_times_mean_free_path_1e-16_ohm_m2": 22.9, "lowest_plasma_frequency_eV": 3.37, "highest_plasma_frequency_eV": 4.73, "resistivity_times_mean_free_path_along_best_axis_1e-16_ohm_m2": 19.4, "resistivity_times_mean_free_path_along_worst_axis_1e-16_ohm_m2": 34.7}, "structure": {"cell": {"a": 4.762, "b": 8.125, "c": 8.353}, "sites": [["Ba", "2a", 0, 0, 0], ["Sr", "2d", 0.5, 0, 0.5], ["Au", "8l", 0, 0.24, 0.3344]], "relaxed_in": "r²SCAN", "starting_structure": "a calculated one from the Alexandria database"}, "ground_state": {"method": "r²SCAN", "program": "dft", "energy_above_hull_meV_per_atom": 8, "magnetic_order": "none"}, "notes_on_the_results": {"notes": ["The plasma frequency is 4.73 eV along c, 4.60 along a and 3.37 along b, with a root mean square of 4.28. On their own k-mesh, these sums have 0.28 states per eV and atom at the Fermi level.", "The resistivity times λ is 19.4 × 10⁻¹⁶ Ω m² along c, 19.8 along a and 34.7 along b, with a harmonic mean of 22.9.", "The remaining notes are on the crystal's structure and ground state.", "Another structure of this formula, one built by analogy with a form of BaCaAu₄, in space group P6/mmm, lies 6 meV per atom below the crystal."]}, "run_times": {"this_property": ["r²SCAN single point with band energies (6 atoms, 288 k-points, bands at 89 k-points): 25 s on 4 vCPUs (AMD EPYC).", "r²SCAN single point with band energies, 4 runs (6 atoms, 288 k-points): from 6 s (bands at 206 k-points) to 16 s (bands at 320 k-points) on 16 vCPUs, summing to 53 s.", "BoltzTraP2, band interpolation and Boltzmann transport, 3 runs (6 atoms, 4 bands): from 6 s (206 irreducible k-points) to 8 s (591 irreducible k-points) on 4 vCPUs (AMD EPYC), summing to 21 s.", "Together these used 17 vCPU-minutes."]}}